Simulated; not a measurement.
{"formula": "RhSbP", "space_group": "P2_1/c", "property": "point defect", "of": {"defect": "N on P's site"}, "method": {"name": "HSE06 supercell at one k-point, with the atoms held where r²SCAN left them after a search in PBEsol, and corrected for its size", "program": "VASP 6.6.1, with our DFT code for the band gap and the permittivities, and pydefect 0.10.1 for the correction"}, "notes": ["Charges from +2 to −2 were calculated, in a supercell of 72 atoms whose images lie 11.5 Å apart. There, at one mean-value k-point, away from Γ, VASP relaxed 15 defect structures with PBEsol, and then, with r²SCAN, the best at each charge that the defect held. A relaxation stops, often at its first step in the second functional, once it is predicted to gain under 4 meV more in the first or 8 meV in the second, and that gain is counted. One that runs out of steps may have up to 50 meV left. The size correction (after Kumagai and Oba) uses a static permittivity of 30 to 32 by axis.", "An electron that might trap itself beside it wasn't sought. Only the nearest neighbours are listed, so longer bonds may be left out."], "caution": "The crystal's structure or ground state is in some doubt; see the notes after the results.", "values": {"host_band_gap_eV": 0.73, "stable_charges": [0], "transition_levels": []}, "structure": {"cell": {"a": 6.239, "b": 6.199, "c": 6.256, "beta": 113.52}, "sites": [["Rh", "4e", 0.2058, 0.0158, 0.2032], ["Sb", "4e", 0.3421, 0.6237, 0.1402], ["P", "4e", 0.1488, 0.1364, 0.8273]], "relaxed_in": "r²SCAN", "starting_structure": "a calculated one from the Alexandria database"}, "ground_state": {"method": "r²SCAN", "program": "our DFT code", "energy_above_hull_meV_per_atom": 0, "magnetic_order": "none"}, "notes_on_the_results": {"notes": ["VASP then ran HSE06 on one of the defect's structures and on the perfect cell, with the atoms held. Those are the states that were stable in r²SCAN or might become so, and the hybrid hasn't tested any other charge. The valence-band top is the perfect cell's highest level, moved by r²SCAN's step from its k-point to the true top, and the gap of 0.7 eV is HSE06's by our DFT code. These values leave out spin–orbit coupling, which narrows the ground state's gap by 0.04 eV.", "The defect is neutral at every Fermi level, with no level found in the gap. No positive state was found to be stable in the gap. No negative state was found to be stable in the gap.", "Counting from the valence-band top, the study from r²SCAN's energies, in the same gap, has no level in the gap.", "At a charge of 0, it has 3 Rh at 2.14 to 2.47 Å and 1 Sb at 2.20 Å, where P had 3 Rh at 2.35 Å and 1 Sb at 2.56 Å.", "The remaining notes are on the crystal's structure and ground state.", "Without spin–orbit coupling, a narrow gap in r²SCAN of a compound of Sb, Te, Hg or Tl can be too wide as well as too narrow."], "on_the_method": {"known_error": "This sort of defect wasn't checked systematically, but donors' levels deeper than 0.1 eV were 0.3 eV from measured ones on average, and anion vacancies' 0.5 eV."}}, "run_times": {"this_property": ["Our DFT code, r²SCAN single point (12 atoms, 48 k-points): 12 s on 4 vCPUs (AMD EPYC).", "Our DFT code, HSE06 single point with band energies (12 atoms, 72 k-points, bands at 8 k-points): 3.5 min on 16 vCPUs (AMD EPYC).", "Our DFT code, r²SCAN single point with band energies (12 atoms, 96 k-points, bands at 4 k-points): 10 s on 4 vCPUs (AMD EPYC).", "Our DFT code, r²SCAN DFPT Γ-point phonons, permittivity and Born charges with their ground state (12 atoms, 180 k-points, 900-point k-mesh for the density and further k-points of its own for the field's response): 3.4 min on 16 vCPUs (AMD EPYC).", "pydefect, finite-size charge corrections, 12 runs: 2 to 3 s each on 4 vCPUs (AMD EPYC), summing to 28 s.", "Its runs, timed or not, include those on the perfect crystal, and the semilocal search for the defect's structures."]}}